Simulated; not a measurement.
{"formula": "Ce2GeCl2", "space_group": "P-3m1", "property": "effective masses", "method": {"name": "r²SCAN+rVV10 without spin–orbit coupling or phonons, as the bare bands' conductivity masses, averaged over each edge's carriers at 300 K", "program": "The DFT code and BoltzTraP2 26.3.1", "known_error": "We have no test on magnets or on bands as narrow as its holes', whose masses depend strongly on the functional, and whose real carriers often hop as small polarons."}, "notes": ["A carrier's mass is the harmonic mean over directions.", "The distance to the next band is the least at one k-point, among the states within 0.1 eV of the edge.", "A density-of-states mass is that of one band with both spins which would hold as many carriers.", "The moments are held in their order, which a real crystal may have lost at 300 K. Another order, even of nearly the same energy, can halve or double a heavy mass.", "Values are capped at 50 mₑ. A heavier mass is only rough, and the interpolation's noise can make it far too light.", "The remaining notes are on the crystal's structure and ground state.", "r²SCAN leaves the 4f electron of trivalent Ce at the Fermi level, which can make an insulator a metal. A partly filled 4f shell has several states in r²SCAN, and a calculation can end in one that is up to 0.1 eV per atom above the lowest.", "Beside the open 4f shell of trivalent Ce, Eu or Yb, the gap in r²SCAN+rVV10 usually opens at the 4f levels, and was 4 to 8 times too narrow in our tests on five oxides.", "r²SCAN+rVV10 can choose the wrong magnetic order, or give one to a crystal that really has none."], "caution": "Some of these results are doubtful; see the notes after them.", "values": {"electron_mass_mₑ": 0.49, "electron_masses_by_direction_mₑ": {"in the ab plane": 0.41, "along c": 0.79}, "electron_density_of_states_mass_mₑ": 0.67, "effective_density_of_conduction_states_at_300_K_per_cm3": 1.4e+19, "conduction_bottom_at": "M", "distance_to_the_next_conduction_band_of_its_spin_eV": 0.64, "distance_to_the_conduction_bottom_of_the_other_spin_eV": 0.22, "hole_mass_mₑ": 37, "hole_masses_by_direction_mₑ": {"in the ab plane": 26, "along c": "over 50"}, "hole_density_of_states_mass_mₑ": 30, "effective_density_of_valence_states_at_300_K_per_cm3": 4.1e+21, "valence_top_at": "L", "distance_to_the_next_valence_band_of_its_spin_eV": 0.0, "distance_to_the_valence_top_of_the_other_spin_eV": 0.32}, "structure": {"cell": {"a": 4.352, "c": 8.748}, "sites": [["Ce", "2d", "1/3", "2/3", 0.1932], ["Ge", "1a", 0, 0, 0], ["Cl", "2d", "1/3", "2/3", 0.6379]], "relaxed_in": "r²SCAN+rVV10", "starting_structure": "a calculated one, made by putting other elements into a structure from the Materials Project or the Crystallography Open Database and relaxing it with the learned potential PET-OMat"}, "ground_state": {"method": "r²SCAN+rVV10", "program": "dft", "energy_above_hull_meV_per_atom": 0, "magnetic_order": "ferromagnetic", "kind_of_order_is_decided_in_this_method": false}, "notes_on_the_results": {"notes": ["The valence band comes within 0.02 eV of its top at M too.", "Holes, whose edge lies at L: 26.0 mₑ in the ab plane and 300 along c, with a harmonic mean of 37.4. Their band comes within 0.02 eV of that edge at M, where the gap counts as direct. Their density-of-states mass, that of one band with both spins which would hold as many carriers as all their valleys do, is 29.9 mₑ. At the edge's own wavevector, the next band of its spin lies 0.05 eV lower. Among the states within 0.1 eV of the edge, that vertical distance falls to zero. The other spin's edge lies about 0.32 eV lower.", "HSE06 puts the valence top at Γ, so the holes' masses may differ from these.", "The gap of these bands, 0.18 eV, is well under HSE06's, 0.63, so their edges may be other states than the real ones, or have other shapes.", "The conduction band may be cerium's 4f, which r²SCAN misplaces.", "The remaining notes are on the crystal's structure and ground state.", "The magnetic order is undecided, since the states that were compared may fill their orbitals differently."]}, "run_times": {"this_property": ["r²SCAN+rVV10 single point with band energies, 7 runs (5 atoms, 864 k-points, spin-polarised): from 28 s (bands at 54 k-points) to 91 s (bands at 320 k-points) on 16 vCPUs, summing to 6.7 min.", "BoltzTraP2, band interpolation and Boltzmann transport (5 atoms, 8 bands, 497 irreducible k-points): 36 s on 4 vCPUs (AMD EPYC).", "Together these used 1.8 vCPU-hours."]}}